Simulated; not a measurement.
{"material": "amorphous Sc₀.₆Nb₀.₄O₁.₉ on GaN", "family": "amorphous insulators on GaN and silicon carbide", "design": {"channel": "GaN", "host": "Sc", "guest": "Nb", "share": 0.4, "nitrogen": 0}, "what": "one periodic stack of amorphous Sc₀.₆Nb₀.₄O₁.₉ and GaN(0001), with two interfaces", "formula": "Ga120Nb15Sc23H18N120O81", "method": "Quenched from the melt with the learned potential PET-MAD, and partly relaxed in r²SCAN with the channel's inner planes held. The barriers use this stack's line-up, HSE06 edges for the channel, and dielectric-dependent PBE0 edges for the vibrating glass. The channel is two mirrored halves, whose backs are capped with hydrogen and face each other across a gap.", "check_against_measurements": {"summary": "Barriers for holes were compared with 18 photoemission values from three groups, mostly of simple oxides on GaN. A change of insulator within one group's values was 0.63 eV off, against 1.03 eV for predicting no change, but among the metal oxides alone it was hardly better than predicting no change. Barriers for electrons failed the same check (1.6 eV off, no better than no change), and oxynitrides, the interface's own dipole and the other properties are unchecked.", "properties": {"barrier for holes": {"bar": "missed, with an error in a change of 0.63 eV, where 0.5 was allowed and predicting no change gives 1.03", "least_change_taken_as_resolved": "0.65 eV"}}, "failed": {"barrier for electrons": "an error in a change of 1.63 eV, against a bar of 0.50 and 1.60 for predicting no change"}}, "caveats": ["The hybrid's gaps of these glasses can miss those of real films by about 2 eV either way. Silica's is 9.9 eV against a measured 8.9 (Afanas'ev and Stesmans, 2000), and MgO's barriers on GaN are 2.3 eV for holes and 0.1 for electrons, against a measured 1.2 and 2.8 (Supardan and colleagues, 2019)."], "caution": "Some of these results are doubtful; see the notes after them.", "quench_ps": 13.8, "barriers_ev": {"electrons": 1.791, "holes": 0.747}, "r2scan_gap_at_one_k_point_ev": 1.967, "largest_force_left_ev_angstrom": 0.123, "structure_from_learned_potential": {"lattice_angstrom": [[9.567, 5.524, 0.0], [-9.567, 5.524, 0.0], [0.0, 0.0, 47.085]], "sites_fractional": [["Ga", 0.0021, 0.5068, 0.597], ["Ga", 0.1692, 0.8393, 0.5946], ["Ga", 0.0043, 0.0056, 0.5945], ["Ga", 0.1682, 0.3404, 0.5981], ["Ga", 0.3317, 0.6685, 0.5968], ["Ga", 0.338, 0.1727, 0.594], ["Ga", 0.5032, 0.5074, 0.5956], ["Ga", 0.6666, 0.8383, 0.5977], ["Ga", 0.5034, 0.0046, 0.5977], ["Ga", 0.668, 0.3397, 0.5965], ["Ga", 0.8355, 0.6725, 0.5968], ["Ga", 0.8352, 0.1724, 0.588], ["N", 0.1681, 0.6714, 0.5822], ["N", 0.3385, 0.0043, 0.582], ["N", 0.17, 0.1755, 0.5824], ["N", 0.3337, 0.5028, 0.5825], ["N", 0.4997, 0.8371, 0.5832], ["N", 0.5028, 0.3399, 0.5818], ["N", 0.6712, 0.6759, 0.5823], ["N", 0.8348, 0.0037, 0.5827], ["N", 0.6677, 0.1722, 0.582], ["N", 0.8351, 0.5037, 0.5827], ["N", 0.001, 0.8378, 0.5817], ["N", 0.002, 0.34, 0.5822], ["Ga", 0.1673, 0.6673, 0.5409], ["Ga", 0.3342, 0.0, 0.5407], ["Ga", 0.1675, 0.1687, 0.5408], ["Ga", 0.3336, 0.5004, 0.5412], ["Ga", 0.4996, 0.8335, 0.5416], ["Ga", 0.5006, 0.3347, 0.5406], ["Ga", 0.6676, 0.6679, 0.5411], ["Ga", 0.8329, 0.9979, 0.5401], ["Ga", 0.6644, 0.1672, 0.54], ["Ga", 0.8338, 0.5006, 0.5413], ["Ga", 0.9997, 0.8329, 0.5405], ["Ga", 0.0028, 0.3365, 0.5401], ["N", 0.0, 0.5, 0.5271], ["N", 0.1667, 0.8333, 0.5271], ["N", 0.0, 0.0, 0.5271], ["N", 0.1667, 0.3333, 0.5271], ["N", 0.3333, 0.6667, 0.5271], ["N", 0.3333, 0.1667, 0.5271], ["N", 0.5, 0.5, 0.5271], ["N", 0.6667, 0.8333, 0.5271], ["N", 0.5, 0.0, 0.5271], ["N", 0.6667, 0.3333, 0.5271], ["N", 0.8333, 0.6667, 0.5271], ["N", 0.8333, 0.1667, 0.5271], ["Ga", 0.0, 0.5, 0.4856], ["Ga", 0.1667, 0.8333, 0.4856], ["Ga", 0.0, 0.0, 0.4856], ["Ga", 0.1667, 0.3333, 0.4856], ["Ga", 0.3333, 0.6667, 0.4856], ["Ga", 0.3333, 0.1667, 0.4856], ["Ga", 0.5, 0.5, 0.4856], ["Ga", 0.6667, 0.8333, 0.4856], ["Ga", 0.5, 0.0, 0.4856], ["Ga", 0.6667, 0.3333, 0.4856], ["Ga", 0.8333, 0.6667, 0.4856], ["Ga", 0.8333, 0.1667, 0.4856], ["N", 0.1667, 0.6667, 0.472], ["N", 0.3333, 1.0, 0.472], ["N", 0.1667, 0.1667, 0.472], ["N", 0.3333, 0.5, 0.472], ["N", 0.5, 0.8333, 0.472], ["N", 0.5, 0.3333, 0.472], ["N", 0.6667, 0.6667, 0.472], ["N", 0.8333, 1.0, 0.472], ["N", 0.6667, 0.1667, 0.472], ["N", 0.8333, 0.5, 0.472], ["N", 0.0, 0.8333, 0.472], ["N", 1.0, 0.3333, 0.472], ["Ga", 0.1667, 0.6667, 0.4304], ["Ga", 0.3333, 1.0, 0.4304], ["Ga", 0.1667, 0.1667, 0.4304], ["Ga", 0.3333, 0.5, 0.4304], ["Ga", 0.5, 0.8333, 0.4304], ["Ga", 0.5, 0.3333, 0.4304], ["Ga", 0.6667, 0.6667, 0.4304], ["Ga", 0.8333, 1.0, 0.4304], ["Ga", 0.6667, 0.1667, 0.4304], ["Ga", 0.8333, 0.5, 0.4304], ["Ga", 0.0, 0.8333, 0.4304], ["Ga", 1.0, 0.3333, 0.4304], ["N", 0.0, 0.5, 0.4168], ["N", 0.1667, 0.8333, 0.4168], ["N", 0.0, 0.0, 0.4168], ["N", 0.1667, 0.3333, 0.4168], ["N", 0.3333, 0.6667, 0.4168], ["N", 0.3333, 0.1667, 0.4168], ["N", 0.5, 0.5, 0.4168], ["N", 0.6667, 0.8333, 0.4168], ["N", 0.5, 0.0, 0.4168], ["N", 0.6667, 0.3333, 0.4168], ["N", 0.8333, 0.6667, 0.4168], ["N", 0.8333, 0.1667, 0.4168], ["Ga", 0.0, 0.5, 0.3753], ["Ga", 0.1667, 0.8333, 0.3753], ["Ga", 0.0, 0.0, 0.3753], ["Ga", 0.1667, 0.3333, 0.3753], ["Ga", 0.3333, 0.6667, 0.3753], ["Ga", 0.3333, 0.1667, 0.3753], ["Ga", 0.5, 0.5, 0.3753], ["Ga", 0.6667, 0.8333, 0.3753], ["Ga", 0.5, 0.0, 0.3753], ["Ga", 0.6667, 0.3333, 0.3753], ["Ga", 0.8333, 0.6667, 0.3753], ["Ga", 0.8333, 0.1667, 0.3753], ["N", 0.1667, 0.6667, 0.3617], ["N", 0.3333, 1.0, 0.3617], ["N", 0.1667, 0.1667, 0.3617], ["N", 0.3333, 0.5, 0.3617], ["N", 0.5, 0.8333, 0.3617], ["N", 0.5, 0.3333, 0.3617], ["N", 0.6667, 0.6667, 0.3617], ["N", 0.8333, 1.0, 0.3617], ["N", 0.6667, 0.1667, 0.3617], ["N", 0.8333, 0.5, 0.3617], ["N", 0.0, 0.8333, 0.3617], ["N", 1.0, 0.3333, 0.3617], ["H", 0.3333, 1.0, 0.34], ["H", 0.1667, 0.1667, 0.34], ["H", 0.3333, 0.5, 0.34], ["H", 0.5, 0.8333, 0.34], ["H", 0.6667, 0.6667, 0.34], ["H", 0.6667, 0.1667, 0.34], ["H", 0.8333, 0.5, 0.34], ["H", 0.0, 0.8333, 0.34], ["H", 1.0, 0.3333, 0.34], ["Ga", 0.0009, 0.5015, 0.0014], ["Ga", 0.1667, 0.831, 0.9998], ["Ga", 0.9978, 0.9969, 0.0008], ["Ga", 0.1658, 0.3303, 0.0012], ["Ga", 0.3354, 0.6657, 0.0021], ["Ga", 0.3317, 0.1619, 0.9995], ["Ga", 0.4994, 0.4976, 0.9959], ["Ga", 0.6659, 0.8361, 0.0012], ["Ga", 0.4956, 0.9997, 0.9992], ["Ga", 0.6709, 0.3355, 0.0011], ["Ga", 0.8343, 0.6674, 0.0009], ["Ga", 0.8374, 0.1703, 0.9994], ["N", 0.1684, 0.6666, 0.0145], ["N", 0.3317, 0.9982, 0.0137], ["N", 0.1666, 0.1631, 0.0139], ["N", 0.3353, 0.497, 0.0127], ["N", 0.4992, 0.8357, 0.0138], ["N", 0.4988, 0.3315, 0.0118], ["N", 0.6632, 0.665, 0.0125], ["N", 0.8348, 0.0027, 0.0139], ["N", 0.666, 0.165, 0.0128], ["N", 0.8361, 0.503, 0.0149], ["N", 0.0015, 0.8327, 0.0136], ["N", 0.0014, 0.3346, 0.0139], ["Ga", 0.1668, 0.6669, 0.0556], ["Ga", 0.3333, 0.9998, 0.0551], ["Ga", 0.1669, 0.1658, 0.0553], ["Ga", 0.3344, 0.4993, 0.0548], ["Ga", 0.5001, 0.8343, 0.0554], ["Ga", 0.4995, 0.3335, 0.0543], ["Ga", 0.6655, 0.6657, 0.0546], ["Ga", 0.834, 0.0009, 0.0553], ["Ga", 0.6666, 0.1661, 0.0548], ["Ga", 0.834, 0.5007, 0.0558], ["Ga", 0.0006, 0.8333, 0.0552], ["Ga", 1.0, 0.3333, 0.0553], ["N", 0.0, 0.5, 0.0688], ["N", 0.1667, 0.8333, 0.0688], ["N", 0.0, 0.0, 0.0688], ["N", 0.1667, 0.3333, 0.0688], ["N", 0.3333, 0.6667, 0.0688], ["N", 0.3333, 0.1667, 0.0688], ["N", 0.5, 0.5, 0.0688], ["N", 0.6667, 0.8333, 0.0688], ["N", 0.5, 0.0, 0.0688], ["N", 0.6667, 0.3333, 0.0688], ["N", 0.8333, 0.6667, 0.0688], ["N", 0.8333, 0.1667, 0.0688], ["Ga", 0.0, 0.5, 0.1103], ["Ga", 0.1667, 0.8333, 0.1103], ["Ga", 0.0, 0.0, 0.1103], ["Ga", 0.1667, 0.3333, 0.1103], ["Ga", 0.3333, 0.6667, 0.1103], ["Ga", 0.3333, 0.1667, 0.1103], ["Ga", 0.5, 0.5, 0.1103], ["Ga", 0.6667, 0.8333, 0.1103], ["Ga", 0.5, 0.0, 0.1103], ["Ga", 0.6667, 0.3333, 0.1103], ["Ga", 0.8333, 0.6667, 0.1103], ["Ga", 0.8333, 0.1667, 0.1103], ["N", 0.1667, 0.6667, 0.1239], ["N", 0.3333, 1.0, 0.1239], ["N", 0.1667, 0.1667, 0.1239], ["N", 0.3333, 0.5, 0.1239], ["N", 0.5, 0.8333, 0.1239], ["N", 0.5, 0.3333, 0.1239], ["N", 0.6667, 0.6667, 0.1239], ["N", 0.8333, 1.0, 0.1239], ["N", 0.6667, 0.1667, 0.1239], ["N", 0.8333, 0.5, 0.1239], ["N", 0.0, 0.8333, 0.1239], ["N", 1.0, 0.3333, 0.1239], ["Ga", 0.1667, 0.6667, 0.1655], ["Ga", 0.3333, 1.0, 0.1655], ["Ga", 0.1667, 0.1667, 0.1655], ["Ga", 0.3333, 0.5, 0.1655], ["Ga", 0.5, 0.8333, 0.1655], ["Ga", 0.5, 0.3333, 0.1655], ["Ga", 0.6667, 0.6667, 0.1655], ["Ga", 0.8333, 1.0, 0.1655], ["Ga", 0.6667, 0.1667, 0.1655], ["Ga", 0.8333, 0.5, 0.1655], ["Ga", 0.0, 0.8333, 0.1655], ["Ga", 1.0, 0.3333, 0.1655], ["N", 0.0, 0.5, 0.1791], ["N", 0.1667, 0.8333, 0.1791], ["N", 0.0, 0.0, 0.1791], ["N", 0.1667, 0.3333, 0.1791], ["N", 0.3333, 0.6667, 0.1791], ["N", 0.3333, 0.1667, 0.1791], ["N", 0.5, 0.5, 0.1791], ["N", 0.6667, 0.8333, 0.1791], ["N", 0.5, 0.0, 0.1791], ["N", 0.6667, 0.3333, 0.1791], ["N", 0.8333, 0.6667, 0.1791], ["N", 0.8333, 0.1667, 0.1791], ["Ga", 0.0, 0.5, 0.2206], ["Ga", 0.1667, 0.8333, 0.2206], ["Ga", 0.0, 0.0, 0.2206], ["Ga", 0.1667, 0.3333, 0.2206], ["Ga", 0.3333, 0.6667, 0.2206], ["Ga", 0.3333, 0.1667, 0.2206], ["Ga", 0.5, 0.5, 0.2206], ["Ga", 0.6667, 0.8333, 0.2206], ["Ga", 0.5, 0.0, 0.2206], ["Ga", 0.6667, 0.3333, 0.2206], ["Ga", 0.8333, 0.6667, 0.2206], ["Ga", 0.8333, 0.1667, 0.2206], ["N", 0.1667, 0.6667, 0.2342], ["N", 0.3333, 1.0, 0.2342], ["N", 0.1667, 0.1667, 0.2342], ["N", 0.3333, 0.5, 0.2342], ["N", 0.5, 0.8333, 0.2342], ["N", 0.5, 0.3333, 0.2342], ["N", 0.6667, 0.6667, 0.2342], ["N", 0.8333, 1.0, 0.2342], ["N", 0.6667, 0.1667, 0.2342], ["N", 0.8333, 0.5, 0.2342], ["N", 0.0, 0.8333, 0.2342], ["N", 1.0, 0.3333, 0.2342], ["H", 0.3333, 1.0, 0.2559], ["H", 0.1667, 0.1667, 0.2559], ["H", 0.3333, 0.5, 0.2559], ["H", 0.5, 0.8333, 0.2559], ["H", 0.6667, 0.6667, 0.2559], ["H", 0.6667, 0.1667, 0.2559], ["H", 0.8333, 0.5, 0.2559], ["H", 0.0, 0.8333, 0.2559], ["H", 1.0, 0.3333, 0.2559], ["O", 0.5281, 0.5357, 0.6339], ["O", 0.2001, 0.1453, 0.6842], ["O", 0.5278, 0.4481, 0.8741], ["Nb", 0.1823, 0.0167, 0.7198], ["O", 0.9539, 0.3238, 0.8087], ["Sc", 0.7472, 0.1829, 0.8183], ["O", 0.8347, 0.6806, 0.9613], ["O", 0.0567, 0.1167, 0.8016], ["Nb", 0.4773, 0.468, 0.9146], ["O", 0.9714, 0.2863, 0.8866], ["O", 0.4846, 0.0083, 0.9589], ["O", 0.7371, 0.1966, 0.9106], ["Nb", 0.8366, 0.0881, 0.8821], ["O", 0.99, 0.9864, 0.9605], ["Nb", 0.1732, 0.0223, 0.6539], ["O", 0.1759, 0.6689, 0.6809], ["Nb", 0.9687, 0.4696, 0.7796], ["O", 0.4554, 0.0802, 0.9026], ["Sc", 0.7912, 0.8278, 0.9383], ["O", 0.448, 0.4892, 0.7349], ["Sc", 0.1366, 0.315, 0.8186], ["O", 0.7717, 0.017, 0.7993], ["O", 0.4026, 0.563, 0.8939], ["O", 0.0328, 0.0246, 0.6334], ["O", 0.8432, 0.6607, 0.6354], ["O", 0.88, 0.5022, 0.9137], ["O", 0.7096, 0.0856, 0.8572], ["Sc", 0.3434, 0.3436, 0.7021], ["O", 0.1403, 0.2725, 0.7196], ["O", 0.3335, 0.6598, 0.9623], ["O", 0.2605, 0.4914, 0.8462], ["O", 0.5341, 0.8376, 0.6883], ["O", 0.3263, 0.6508, 0.6358], ["O", 0.4756, 0.2998, 0.7775], ["Sc", 0.8895, 0.4779, 0.717], ["Nb", 0.9215, 0.0123, 0.7768], ["Nb", 0.7516, 0.5138, 0.9359], ["O", 0.5915, 0.7099, 0.8395], ["O", 0.9132, 0.998, 0.862], ["O", 0.3523, 0.0217, 0.6802], ["Nb", 0.1664, 0.5038, 0.6631], ["O", 0.2974, 0.1206, 0.9597], ["Sc", 0.6317, 0.7821, 0.7982], ["O", 0.6561, 0.1993, 0.7833], ["O", 0.962, 0.605, 0.7511], ["O", 0.8557, 0.5896, 0.6861], ["Sc", 0.8201, 0.6529, 0.7685], ["Sc", 0.3738, 0.864, 0.7089], ["O", 0.5881, 0.3658, 0.9157], ["Nb", 0.9633, 0.2284, 0.7154], ["O", 0.498, 0.8813, 0.7927], ["Sc", 0.6367, 0.0116, 0.7636], ["O", 0.6512, 0.2827, 0.8421], ["O", 0.6338, 0.5673, 0.787], ["Nb", 0.3269, 0.9818, 0.9301], ["Nb", 0.1468, 0.1455, 0.9408], ["O", 0.0285, 0.5308, 0.6357], ["O", 0.6533, 0.8396, 0.7547], ["Sc", 0.1044, 0.0662, 0.876], ["Sc", 0.0254, 0.6858, 0.6582], ["O", 0.9988, 0.3876, 0.6899], ["Nb", 0.5177, 0.1763, 0.6629], ["Sc", 0.5553, 0.7071, 0.724], ["O", 0.1485, 0.2859, 0.9626], ["Sc", 0.666, 0.5108, 0.6582], ["O", 0.378, 0.7223, 0.7346], ["Sc", 0.6212, 0.2464, 0.8842], ["O", 0.8634, 0.109, 0.7481], ["O", 0.641, 0.6617, 0.6837], ["O", 0.8543, 0.8291, 0.7899], ["O", 0.8395, 0.1879, 0.9601], ["O", 0.7683, 0.7091, 0.733], ["O", 0.4359, 0.6195, 0.7883], ["O", 0.0363, 0.992, 0.7435], ["O", 0.175, 0.2401, 0.8576], ["O", 0.7204, 0.381, 0.9636], ["O", 0.6467, 0.3378, 0.6353], ["Nb", 0.4562, 0.536, 0.8497], ["O", 0.2791, 0.8052, 0.9142], ["O", 0.1381, 0.5008, 0.916], ["O", 0.6526, 0.1681, 0.6832], ["O", 0.2245, 0.8866, 0.7317], ["O", 0.3241, 0.5076, 0.6817], ["O", 0.8607, 0.0828, 0.689], ["O", 0.2896, 0.3086, 0.9143], ["O", 0.6733, 0.8669, 0.9626], ["O", 0.1443, 0.3636, 0.6358], ["O", 0.704, 0.378, 0.7309], ["O", 0.6871, 0.6391, 0.9175], ["Sc", 0.62, 0.38, 0.8085], ["O", 0.2391, 0.362, 0.7823], ["Sc", 0.5441, 0.2188, 0.7461], ["Sc", 0.8413, 0.76, 0.6966], ["O", 0.8299, 0.4976, 0.7978], ["O", 0.5044, 0.3316, 0.6801], ["O", 0.9571, 0.3712, 0.7448], ["O", 0.0231, 0.5165, 0.962], ["O", 0.3441, 0.1844, 0.7297], ["Sc", 0.9264, 0.3523, 0.9277], ["Nb", 0.1925, 0.6519, 0.9413], ["Nb", 0.4266, 0.446, 0.7746], ["O", 0.1859, 0.0107, 0.9121], ["O", 0.4977, 0.4857, 0.9563], ["O", 0.7417, 0.9518, 0.9116], ["O", 0.1433, 0.5973, 0.7907], ["O", 0.1847, 0.8173, 0.9608], ["O", 0.3399, 0.1507, 0.6332], ["Sc", 0.5009, 0.6782, 0.657], ["O", 0.6586, 0.8582, 0.6364], ["O", 0.1593, 0.8547, 0.6339], ["Sc", 0.1895, 0.3957, 0.8855], ["O", 0.0235, 0.1114, 0.9103], ["Sc", 0.67, 0.0407, 0.9407], ["Sc", 0.6757, 0.004, 0.6667], ["Sc", 0.3401, 0.7208, 0.7755], ["O", 0.4477, 0.4127, 0.8218], ["O", 0.0565, 0.8787, 0.6851], ["O", 0.5163, 0.0286, 0.7341], ["O", 0.5451, 0.0449, 0.6358]]}, "structure_after_r2scan": {"lattice_angstrom": [[9.567, 5.524, 0.0], [-9.567, 5.524, 0.0], [0.0, 0.0, 47.085]], "sites_fractional": [["Ga", 0.0013, 0.5038, 0.5974], ["Ga", 0.1677, 0.8358, 0.595], ["Ga", 0.0035, 0.0029, 0.5947], ["Ga", 0.1677, 0.3378, 0.5982], ["Ga", 0.331, 0.6655, 0.5972], ["Ga", 0.3365, 0.1694, 0.5945], ["Ga", 0.5022, 0.5041, 0.5957], ["Ga", 0.6653, 0.835, 0.5978], ["Ga", 0.5024, 0.0013, 0.5977], ["Ga", 0.6669, 0.3365, 0.5967], ["Ga", 0.8345, 0.669, 0.5971], ["Ga", 0.8346, 0.1703, 0.5887], ["N", 0.1672, 0.6686, 0.5825], ["N", 0.3371, 0.0013, 0.5822], ["N", 0.1693, 0.1728, 0.5825], ["N", 0.3331, 0.5005, 0.5825], ["N", 0.4988, 0.8343, 0.5832], ["N", 0.5016, 0.3366, 0.582], ["N", 0.6705, 0.6731, 0.5824], ["N", 0.8341, 0.0014, 0.5828], ["N", 0.6668, 0.1695, 0.5821], ["N", 0.8343, 0.5006, 0.5828], ["N", 0.0, 0.8351, 0.5818], ["N", 0.0017, 0.3376, 0.5824], ["Ga", 0.1673, 0.667, 0.5412], ["Ga", 0.334, 0.9997, 0.5409], ["Ga", 0.1676, 0.1686, 0.5411], ["Ga", 0.3335, 0.5002, 0.5414], ["Ga", 0.4993, 0.8331, 0.5417], ["Ga", 0.5004, 0.3343, 0.5408], ["Ga", 0.6677, 0.6677, 0.5413], ["Ga", 0.8328, 0.9978, 0.5404], ["Ga", 0.6644, 0.1671, 0.5403], ["Ga", 0.8337, 0.5003, 0.5415], ["Ga", 0.9995, 0.8325, 0.5408], ["Ga", 0.0026, 0.3364, 0.5404], ["N", 0.0, 0.5, 0.5271], ["N", 0.1667, 0.8333, 0.5271], ["N", 0.0, 0.0, 0.5271], ["N", 0.1667, 0.3333, 0.5271], ["N", 0.3333, 0.6667, 0.5271], ["N", 0.3333, 0.1667, 0.5271], ["N", 0.5, 0.5, 0.5271], ["N", 0.6667, 0.8333, 0.5271], ["N", 0.5, 0.0, 0.5271], ["N", 0.6667, 0.3333, 0.5271], ["N", 0.8333, 0.6667, 0.5271], ["N", 0.8333, 0.1667, 0.5271], ["Ga", 0.0, 0.5, 0.4856], ["Ga", 0.1667, 0.8333, 0.4856], ["Ga", 0.0, 0.0, 0.4856], ["Ga", 0.1667, 0.3333, 0.4856], ["Ga", 0.3333, 0.6667, 0.4856], ["Ga", 0.3333, 0.1667, 0.4856], ["Ga", 0.5, 0.5, 0.4856], ["Ga", 0.6667, 0.8333, 0.4856], ["Ga", 0.5, 0.0, 0.4856], ["Ga", 0.6667, 0.3333, 0.4856], ["Ga", 0.8333, 0.6667, 0.4856], ["Ga", 0.8333, 0.1667, 0.4856], ["N", 0.1667, 0.6667, 0.472], ["N", 0.3333, 1.0, 0.472], ["N", 0.1667, 0.1667, 0.472], ["N", 0.3333, 0.5, 0.472], ["N", 0.5, 0.8333, 0.472], ["N", 0.5, 0.3333, 0.472], ["N", 0.6667, 0.6667, 0.472], ["N", 0.8333, 1.0, 0.472], ["N", 0.6667, 0.1667, 0.472], ["N", 0.8333, 0.5, 0.472], ["N", 0.0, 0.8333, 0.472], ["N", 1.0, 0.3333, 0.472], ["Ga", 0.1667, 0.6667, 0.4304], ["Ga", 0.3333, 1.0, 0.4304], ["Ga", 0.1667, 0.1667, 0.4304], ["Ga", 0.3333, 0.5, 0.4304], ["Ga", 0.5, 0.8333, 0.4304], ["Ga", 0.5, 0.3333, 0.4304], ["Ga", 0.6667, 0.6667, 0.4304], ["Ga", 0.8333, 1.0, 0.4304], ["Ga", 0.6667, 0.1667, 0.4304], ["Ga", 0.8333, 0.5, 0.4304], ["Ga", 0.0, 0.8333, 0.4304], ["Ga", 1.0, 0.3333, 0.4304], ["N", 0.0, 0.5, 0.4168], ["N", 0.1667, 0.8333, 0.4168], ["N", 0.0, 0.0, 0.4168], ["N", 0.1667, 0.3333, 0.4168], ["N", 0.3333, 0.6667, 0.4168], ["N", 0.3333, 0.1667, 0.4168], ["N", 0.5, 0.5, 0.4168], ["N", 0.6667, 0.8333, 0.4168], ["N", 0.5, 0.0, 0.4168], ["N", 0.6667, 0.3333, 0.4168], ["N", 0.8333, 0.6667, 0.4168], ["N", 0.8333, 0.1667, 0.4168], ["Ga", 0.0, 0.5, 0.3753], ["Ga", 0.1667, 0.8333, 0.3753], ["Ga", 0.0, 0.0, 0.3753], ["Ga", 0.1667, 0.3333, 0.3753], ["Ga", 0.3333, 0.6667, 0.3753], ["Ga", 0.3333, 0.1667, 0.3753], ["Ga", 0.5, 0.5, 0.3753], ["Ga", 0.6667, 0.8333, 0.3753], ["Ga", 0.5, 0.0, 0.3753], ["Ga", 0.6667, 0.3333, 0.3753], ["Ga", 0.8333, 0.6667, 0.3753], ["Ga", 0.8333, 0.1667, 0.3753], ["N", 0.1667, 0.6667, 0.3617], ["N", 0.3333, 1.0, 0.3617], ["N", 0.1667, 0.1667, 0.3617], ["N", 0.3333, 0.5, 0.3617], ["N", 0.5, 0.8333, 0.3617], ["N", 0.5, 0.3333, 0.3617], ["N", 0.6667, 0.6667, 0.3617], ["N", 0.8333, 1.0, 0.3617], ["N", 0.6667, 0.1667, 0.3617], ["N", 0.8333, 0.5, 0.3617], ["N", 0.0, 0.8333, 0.3617], ["N", 1.0, 0.3333, 0.3617], ["H", 0.3333, 1.0, 0.34], ["H", 0.1667, 0.1667, 0.34], ["H", 0.3333, 0.5, 0.34], ["H", 0.5, 0.8333, 0.34], ["H", 0.6667, 0.6667, 0.34], ["H", 0.6667, 0.1667, 0.34], ["H", 0.8333, 0.5, 0.34], ["H", 0.0, 0.8333, 0.34], ["H", 1.0, 0.3333, 0.34], ["Ga", 0.9996, 0.4995, 0.0014], ["Ga", 0.1655, 0.8283, 0.9998], ["Ga", 0.9962, 0.9951, 0.0001], ["Ga", 0.1644, 0.3281, 0.0009], ["Ga", 0.3338, 0.6632, 0.0018], ["Ga", 0.3296, 0.1591, 0.9993], ["Ga", 0.4988, 0.4952, 0.9955], ["Ga", 0.6643, 0.8334, 0.0013], ["Ga", 0.4936, 0.997, 0.9992], ["Ga", 0.669, 0.3329, 0.0009], ["Ga", 0.8328, 0.6653, 0.0006], ["Ga", 0.8355, 0.1677, 0.9994], ["N", 0.1675, 0.6643, 0.0146], ["N", 0.3302, 0.9959, 0.0138], ["N", 0.1651, 0.1609, 0.0139], ["N", 0.3345, 0.4948, 0.0126], ["N", 0.4974, 0.8331, 0.0139], ["N", 0.4973, 0.3292, 0.0118], ["N", 0.6621, 0.6626, 0.0126], ["N", 0.8338, 0.0007, 0.0139], ["N", 0.6645, 0.1629, 0.013], ["N", 0.8345, 0.501, 0.0147], ["N", 0.0003, 0.831, 0.0134], ["N", 0.0001, 0.3325, 0.0139], ["Ga", 0.1667, 0.6667, 0.0555], ["Ga", 0.3331, 0.9996, 0.055], ["Ga", 0.1666, 0.1654, 0.0551], ["Ga", 0.3343, 0.499, 0.0546], ["Ga", 0.4998, 0.834, 0.0553], ["Ga", 0.4992, 0.3332, 0.0541], ["Ga", 0.6653, 0.6653, 0.0545], ["Ga", 0.8339, 0.0007, 0.0551], ["Ga", 0.6663, 0.1658, 0.0547], ["Ga", 0.8338, 0.5006, 0.0556], ["Ga", 0.0003, 0.8332, 0.055], ["Ga", 0.9999, 0.3331, 0.0552], ["N", 0.0, 0.5, 0.0688], ["N", 0.1667, 0.8333, 0.0688], ["N", 0.0, 0.0, 0.0688], ["N", 0.1667, 0.3333, 0.0688], ["N", 0.3333, 0.6667, 0.0688], ["N", 0.3333, 0.1667, 0.0688], ["N", 0.5, 0.5, 0.0688], ["N", 0.6667, 0.8333, 0.0688], ["N", 0.5, 0.0, 0.0688], ["N", 0.6667, 0.3333, 0.0688], ["N", 0.8333, 0.6667, 0.0688], ["N", 0.8333, 0.1667, 0.0688], ["Ga", 0.0, 0.5, 0.1103], ["Ga", 0.1667, 0.8333, 0.1103], ["Ga", 0.0, 0.0, 0.1103], ["Ga", 0.1667, 0.3333, 0.1103], ["Ga", 0.3333, 0.6667, 0.1103], ["Ga", 0.3333, 0.1667, 0.1103], ["Ga", 0.5, 0.5, 0.1103], ["Ga", 0.6667, 0.8333, 0.1103], ["Ga", 0.5, 0.0, 0.1103], ["Ga", 0.6667, 0.3333, 0.1103], ["Ga", 0.8333, 0.6667, 0.1103], ["Ga", 0.8333, 0.1667, 0.1103], ["N", 0.1667, 0.6667, 0.1239], ["N", 0.3333, 1.0, 0.1239], ["N", 0.1667, 0.1667, 0.1239], ["N", 0.3333, 0.5, 0.1239], ["N", 0.5, 0.8333, 0.1239], ["N", 0.5, 0.3333, 0.1239], ["N", 0.6667, 0.6667, 0.1239], ["N", 0.8333, 1.0, 0.1239], ["N", 0.6667, 0.1667, 0.1239], ["N", 0.8333, 0.5, 0.1239], ["N", 0.0, 0.8333, 0.1239], ["N", 1.0, 0.3333, 0.1239], ["Ga", 0.1667, 0.6667, 0.1655], ["Ga", 0.3333, 1.0, 0.1655], ["Ga", 0.1667, 0.1667, 0.1655], ["Ga", 0.3333, 0.5, 0.1655], ["Ga", 0.5, 0.8333, 0.1655], ["Ga", 0.5, 0.3333, 0.1655], ["Ga", 0.6667, 0.6667, 0.1655], ["Ga", 0.8333, 1.0, 0.1655], ["Ga", 0.6667, 0.1667, 0.1655], ["Ga", 0.8333, 0.5, 0.1655], ["Ga", 0.0, 0.8333, 0.1655], ["Ga", 1.0, 0.3333, 0.1655], ["N", 0.0, 0.5, 0.1791], ["N", 0.1667, 0.8333, 0.1791], ["N", 0.0, 0.0, 0.1791], ["N", 0.1667, 0.3333, 0.1791], ["N", 0.3333, 0.6667, 0.1791], ["N", 0.3333, 0.1667, 0.1791], ["N", 0.5, 0.5, 0.1791], ["N", 0.6667, 0.8333, 0.1791], ["N", 0.5, 0.0, 0.1791], ["N", 0.6667, 0.3333, 0.1791], ["N", 0.8333, 0.6667, 0.1791], ["N", 0.8333, 0.1667, 0.1791], ["Ga", 0.0, 0.5, 0.2206], ["Ga", 0.1667, 0.8333, 0.2206], ["Ga", 0.0, 0.0, 0.2206], ["Ga", 0.1667, 0.3333, 0.2206], ["Ga", 0.3333, 0.6667, 0.2206], ["Ga", 0.3333, 0.1667, 0.2206], ["Ga", 0.5, 0.5, 0.2206], ["Ga", 0.6667, 0.8333, 0.2206], ["Ga", 0.5, 0.0, 0.2206], ["Ga", 0.6667, 0.3333, 0.2206], ["Ga", 0.8333, 0.6667, 0.2206], ["Ga", 0.8333, 0.1667, 0.2206], ["N", 0.1667, 0.6667, 0.2342], ["N", 0.3333, 1.0, 0.2342], ["N", 0.1667, 0.1667, 0.2342], ["N", 0.3333, 0.5, 0.2342], ["N", 0.5, 0.8333, 0.2342], ["N", 0.5, 0.3333, 0.2342], ["N", 0.6667, 0.6667, 0.2342], ["N", 0.8333, 1.0, 0.2342], ["N", 0.6667, 0.1667, 0.2342], ["N", 0.8333, 0.5, 0.2342], ["N", 0.0, 0.8333, 0.2342], ["N", 1.0, 0.3333, 0.2342], ["H", 0.3333, 1.0, 0.2559], ["H", 0.1667, 0.1667, 0.2559], ["H", 0.3333, 0.5, 0.2559], ["H", 0.5, 0.8333, 0.2559], ["H", 0.6667, 0.6667, 0.2559], ["H", 0.6667, 0.1667, 0.2559], ["H", 0.8333, 0.5, 0.2559], ["H", 0.0, 0.8333, 0.2559], ["H", 1.0, 0.3333, 0.2559], ["O", 0.5267, 0.5289, 0.6339], ["O", 0.1962, 0.1329, 0.6849], ["O", 0.5244, 0.4501, 0.8738], ["Nb", 0.1738, 0.0021, 0.7204], ["O", 0.94, 0.3044, 0.8087], ["Sc", 0.7323, 0.1634, 0.8177], ["O", 0.8286, 0.6746, 0.9613], ["O", 0.0446, 0.0981, 0.8028], ["Nb", 0.4758, 0.4649, 0.9137], ["O", 0.9607, 0.279, 0.8856], ["O", 0.4795, 0.0001, 0.9593], ["O", 0.7316, 0.1867, 0.911], ["Nb", 0.829, 0.0805, 0.8825], ["O", 0.9849, 0.9829, 0.9602], ["Nb", 0.1689, 0.0123, 0.6543], ["O", 0.1772, 0.6628, 0.6808], ["Nb", 0.9541, 0.4508, 0.7798], ["O", 0.4488, 0.0689, 0.9038], ["Sc", 0.7886, 0.823, 0.9384], ["O", 0.439, 0.4719, 0.7356], ["Sc", 0.1241, 0.2982, 0.8188], ["O", 0.7594, 0.9995, 0.799], ["O", 0.3906, 0.5523, 0.8938], ["O", 0.0308, 0.0169, 0.6334], ["O", 0.8407, 0.6519, 0.6355], ["O", 0.8753, 0.4959, 0.914], ["O", 0.6987, 0.0737, 0.858], ["Sc", 0.3381, 0.3306, 0.7026], ["O", 0.1351, 0.2594, 0.7203], ["O", 0.3291, 0.6535, 0.9622], ["O", 0.2411, 0.4746, 0.8471], ["O", 0.5286, 0.8271, 0.6882], ["O", 0.3252, 0.6445, 0.6359], ["O", 0.4679, 0.287, 0.7795], ["Sc", 0.8723, 0.4573, 0.7174], ["Nb", 0.9117, 0.9943, 0.7774], ["Nb", 0.7445, 0.5063, 0.9358], ["O", 0.5701, 0.703, 0.8393], ["O", 0.9017, 0.9848, 0.8628], ["O", 0.3482, 0.0105, 0.6796], ["Nb", 0.1619, 0.4928, 0.6638], ["O", 0.2919, 0.1131, 0.96], ["Sc", 0.6173, 0.767, 0.7975], ["O", 0.6461, 0.1769, 0.7824], ["O", 0.9474, 0.5847, 0.7514], ["O", 0.85, 0.5765, 0.6864], ["Sc", 0.8049, 0.632, 0.7693], ["Sc", 0.3635, 0.8461, 0.7079], ["O", 0.5848, 0.3603, 0.9147], ["Nb", 0.9582, 0.2156, 0.7162], ["O", 0.4875, 0.8645, 0.7914], ["Sc", 0.6276, 0.9948, 0.762], ["O", 0.6374, 0.2672, 0.8426], ["O", 0.62, 0.5546, 0.7886], ["Nb", 0.3164, 0.9707, 0.9308], ["Nb", 0.1449, 0.1429, 0.9404], ["O", 0.0245, 0.5216, 0.6361], ["O", 0.6455, 0.8234, 0.7541], ["Sc", 0.0924, 0.0487, 0.8756], ["Sc", 0.021, 0.676, 0.6588], ["O", 0.9995, 0.3792, 0.6901], ["Nb", 0.5129, 0.1672, 0.6631], ["Sc", 0.546, 0.6892, 0.7238], ["O", 0.1446, 0.2805, 0.9627], ["Sc", 0.663, 0.5023, 0.6582], ["O", 0.3688, 0.7061, 0.7341], ["Sc", 0.614, 0.2315, 0.8842], ["O", 0.8582, 0.0907, 0.748], ["O", 0.6384, 0.6531, 0.6839], ["O", 0.8433, 0.811, 0.7901], ["O", 0.8334, 0.1812, 0.9603], ["O", 0.7529, 0.6849, 0.7338], ["O", 0.4206, 0.6034, 0.7874], ["O", 0.0255, 0.9718, 0.744], ["O", 0.1672, 0.2241, 0.8581], ["O", 0.7144, 0.3736, 0.9634], ["O", 0.643, 0.3298, 0.6354], ["Nb", 0.4394, 0.5295, 0.85], ["O", 0.2692, 0.7941, 0.9141], ["O", 0.1305, 0.4852, 0.9171], ["O", 0.65, 0.1615, 0.6831], ["O", 0.2164, 0.8717, 0.7315], ["O", 0.3211, 0.4971, 0.6819], ["O", 0.8559, 0.0755, 0.6889], ["O", 0.2894, 0.3012, 0.9149], ["O", 0.6695, 0.8609, 0.9628], ["O", 0.1441, 0.3561, 0.6361], ["O", 0.6888, 0.3633, 0.7323], ["O", 0.6832, 0.6346, 0.9172], ["Sc", 0.6057, 0.3741, 0.811], ["O", 0.2249, 0.3423, 0.7824], ["Sc", 0.5313, 0.2011, 0.7477], ["Sc", 0.8357, 0.7452, 0.6983], ["O", 0.8141, 0.4767, 0.7983], ["O", 0.4991, 0.3217, 0.6801], ["O", 0.9408, 0.3506, 0.7449], ["O", 0.0181, 0.5117, 0.9622], ["O", 0.3355, 0.1696, 0.7306], ["Sc", 0.9184, 0.344, 0.9282], ["Nb", 0.1871, 0.6414, 0.9408], ["Nb", 0.4133, 0.43, 0.7753], ["O", 0.1764, 0.9998, 0.9125], ["O", 0.5005, 0.4821, 0.9561], ["O", 0.7385, 0.9449, 0.9123], ["O", 0.1298, 0.5766, 0.7905], ["O", 0.181, 0.8102, 0.9611], ["O", 0.3348, 0.1432, 0.6335], ["Sc", 0.4978, 0.6703, 0.657], ["O", 0.6553, 0.8508, 0.6365], ["O", 0.1547, 0.8452, 0.6341], ["Sc", 0.176, 0.3757, 0.8859], ["O", 0.0242, 0.1138, 0.9097], ["Sc", 0.6632, 0.0313, 0.9409], ["Sc", 0.6703, 0.9945, 0.6669], ["Sc", 0.3262, 0.7059, 0.7746], ["O", 0.4291, 0.4013, 0.8228], ["O", 0.0501, 0.8668, 0.6852], ["O", 0.5061, 0.0137, 0.7334], ["O", 0.5419, 0.0372, 0.6358]]}, "definitions": "The barrier for holes is the channel's valence edge less the insulator's, and that for electrons is the insulator's conduction edge less the channel's. By our own rule, the glass's valence edge passes over one filled level for every 20 anions, which in oxides usually puts it 0.2 to 0.7 eV under the highest, and with nitrogen can put it further. Its conduction edge passes over up to as many empty levels that are spread over fewer than ten atoms.", "notes_on_the_results": {"known_limit": "Against 12 measured cases on GaN and SiC, ten of this method's conduction edges were within about 0.8 eV, as often high as low. MgO's was about 3 eV too low, and that of an oxide of Al and Ti 1.5 eV too high. So a change in the barrier for electrons between insulators was no better than predicting none. "}, "run_times": ["r²SCAN and HSE06 on the channel's crystal (4 atoms): 11 s on 16 vCPUs (Intel Xeon).", "melt, quench and vibrations of the glass with PET-MAD, 6 runs (104 atoms): 2,080 to 2,595 s each on 4 vCPUs (AMD EPYC).", "r²SCAN relaxation of the glass in the DFT code, 6 runs (104 atoms): 195 to 730 s each on 16 vCPUs (AMD EPYC, Intel Xeon).", "levels of the glass in the DFT code, once with HSE06 and twice with dielectric-dependent PBE0, 6 runs (104 atoms): 246 to 1,120 s each on 16 vCPUs (AMD EPYC, Intel Xeon).", "melt and quench of the insulator on the channel with PET-MAD, 10 runs (287 atoms): 770 to 1,794 s each on 16 vCPUs (AMD EPYC, Intel Xeon).", "r²SCAN relaxation of the stack in the DFT code, 10 runs (377 atoms): 385 to 1,036 s each on 16 vCPUs (AMD EPYC, Intel Xeon)."]}